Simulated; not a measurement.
{"formula": "HgP2", "space_group": "Pna2_1", "property": "point defect", "of": {"defect": "Se on P's site", "site": ["P", "4a", 0.0082, 0.7289, 0.1547]}, "method": {"name": "r²SCAN supercell at one k-point, searched from several starting structures in PBEsol, corrected for its size, and set against HSE06's band edges", "program": "VASP 6.6.1, with our DFT code for the band edges and the permittivity, and pydefect 0.10.1 for the correction", "known_error": "Twenty donors' levels were 0.15 eV from measured ones on average, but the seven deeper than 0.1 eV were 0.4 off and the worst 1.4; formation energies were 0.5 eV off for Schottky and Frenkel pairs, nearly all in halides, and a like calculation of neutral oxygen vacancies was 0.8 eV off."}, "notes": ["Charges from +1 to −1 were calculated, in a supercell of 48 atoms whose images lie 10.9 Å apart. There, at one mean-value k-point, away from Γ, VASP relaxed eleven defect structures with PBEsol, and then, with r²SCAN, the best at each charge that the defect held. A relaxation stops, often at its first step in the second functional, once it is predicted to gain under 4 meV more in the first or 8 meV in the second, and that gain is counted. One that runs out of steps may have up to 50 meV left. The size correction (after Kumagai and Oba) uses a static permittivity of 14.2 to 16.3 by axis. Of two sites it is on the one that is lowest at a charge of +1, by 0.21 eV in PBEsol. Its other charges were started only there, and on another site its levels may differ.", "Only the nearest neighbours are listed, so longer bonds may be left out.", "The remaining notes are on the crystal's structure and ground state.", "The gap in r²SCAN is typically 20 to 30% too narrow, by our tests."], "structure": {"cell": {"a": 9.863, "b": 5.447, "c": 5.154}, "sites": [["Hg", "4a", 0.1582, 0.1092, 0], ["P", "4a", 0.0082, 0.7289, 0.1547], ["P", "4a", 0.1195, 0.437, 0.3492]], "relaxed_in": "r²SCAN", "starting_structure": "a calculated one from the Open Quantum Materials Database"}, "values": {"host_band_gap_eV": 1.92, "stable_charges": [1, -1], "transition_levels": [{"charges": "+1/-1", "above_valence_band_eV": 1.41, "below_conduction_band_eV": 0.51}], "formation_energy_with_fermi_level_at_valence_band_top_eV": {"+1": -0.06, "0": 1.71, "-1": 2.76}, "formation_energy_with_fermi_level_in_mid_gap_eV": 0.9, "growth_for_these_energies": {"favours_the_defect": "most", "chemical_potentials_from_elements_at_0_K_eV": {"Se": -0.49, "P": 0.0}, "in_equilibrium_with": ["elemental P", "solid HgSe from the Materials Project"]}, "capture_of_a_carrier": {"charge_before": -1, "captures": "hole", "zero_phonon_line_eV": 1.04, "relaxation_energy_eV": 0.52, "mean_phonon_energy_meV": 16, "huang_rhys_factor": 32.9, "classical_barrier_to_nonradiative_capture_eV": 0.13, "emission_peak_if_radiative_eV": 0.52, "emission_width_at_300_K_eV": 0.39}}, "ground_state": {"method": "r²SCAN", "program": "our DFT code", "energy_above_hull_meV_per_atom": 0, "magnetic_order": "none"}, "notes_on_the_results": {"notes": ["Aligned by the mean electrostatic potential, HSE06's valence-band top lies 0.25 eV below r²SCAN's, and its conduction-band bottom 0.20 eV above r²SCAN's, whose gap is 1.46 eV with the supercell's settings. These values leave out spin–orbit coupling, which widens the ground state's gap by 0.02 eV. Unless it is said below, a deep level stays put while those edges move, so its depth changes by that edge's shift.", "The level (+1/−1) takes more than one electron at once (negative U), and there the charge 0 lies 0.36 eV higher.", "At a charge of +1, it has 2 P at 2.27 to 2.34 Å, where P had 2 P at 2.18 to 2.21 Å and 1 Hg at 2.58 Å (of which 1 Hg is now 2.92 Å away). At a charge of −1, it has 1 P at 2.24 Å and 1 Hg at 2.76 Å, where P had 2 P at 2.18 to 2.21 Å and 1 Hg at 2.58 Å (of which 1 P is now 3.49 Å away), and one P atom has moved 1.4 Å away from the defect's site.", "At a charge of −1 the defect can capture a hole from the valence-band top, which frees 1.04 eV. The atoms then move, by 10.8 amu^½ Å in mass-weighted distance, and give 0.52 eV to phonons, so the emission peaks at 0.52 eV. Of that relaxation, 0.03 eV is the correction for the cell's size, mostly for the ions' polarisation beyond it. The motion and its forces are only those within the cell. By the forces that set off that motion, the phonons' mean energy is 16 meV, and so the Huang–Rhys factor is 33. That makes the band 0.21 eV wide at half its height in the cold, and 0.39 eV at 300 K. The two states' parabolas cross 0.13 eV up, which is the classical barrier to capture without light. Any error in HSE06's gap passes into these energies. This capture is at the level (0/−1), 1.04 eV above the valence-band top and 0.88 eV below the conduction-band bottom. That isn't among the levels above, since the state at a charge of 0 misses being stable by 0.36 eV where it comes nearest. In that state, with one unpaired electron and 48% of the atoms' spin on two P and one Se, it has 2 P at 2.30 to 2.44 Å, where P had 2 P at 2.18 to 2.21 Å and 1 Hg at 2.58 Å (of which 1 Hg is now 2.85 Å away). Stiff modes rule the phonons' mean energy, so the Huang–Rhys factor is a lower bound. In our tests in GaN, this method's emission peaks were 0.15 to 0.9 eV too low.", "With the Fermi level less than 0.06 eV above the valence-band top its energy is below zero, so it would form until it had pushed the Fermi level back."]}, "run_times": {"this_property": ["Our DFT code, r²SCAN single point (12 atoms, 36 k-points): 10 s on 4 vCPUs (AMD EPYC).", "Our DFT code, HSE06 single point with band energies (12 atoms, 64 k-points, bands at 4 k-points): 1.9 min on 16 vCPUs (AMD EPYC).", "Our DFT code, r²SCAN single point with band energies (12 atoms, 64 k-points, bands at 4 k-points): 13 s on 4 vCPUs (AMD EPYC).", "Our DFT code, r²SCAN DFPT Γ-point phonons, permittivity and Born charges with their ground state (12 atoms, 72 k-points, 196-point k-mesh for the density and further k-points of its own for the field's response): 87 s on 16 vCPUs (AMD EPYC).", "pydefect, finite-size charge corrections, 11 runs: 2 to 3 s each on 4 vCPUs (AMD EPYC), summing to 28 s.", "Its runs, timed or not, include those on the perfect crystal, and any on an element, but not those behind its hull of competing phases."]}}